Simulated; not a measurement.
{"formula": "Ba3Rh7In2", "space_group": "R-3m", "property": "orbital make-up of the electronic states", "method": {"name": "r²SCAN, with Löwdin's projections of the states", "program": "our DFT code", "known_error": "In our tests on 61 crystals, our DFT code and VASP agreed within 0.05 eV on a centre and 1 point on a share nine times in ten, but another choice of orbitals often changes a share by 10 to 60% of itself, and typically moves a centre by 0.1 eV, or by 0.3 for an early metal's d and 0.7 for a metal's p."}, "notes": ["Our DFT code projects the states on free atoms' orbitals, made orthogonal by Löwdin's method, and our own script averages over energy, so counts and shares are approximate.", "A shell's centre is the mean energy of the middle 80% of its filled states, over all its element's atoms, and its marks are the means around their 10% and 90% points. Its count includes its share of the bonds, so a formally empty shell has one too.", "Energies are from the Fermi level, and states are counted down to −12 eV, or −17 for Ba 5p, In 5s and In 5p. A shell may have gaps between its marks, so its centre is a mean and needn't be a level. Weight in a distant band can pull a mark far out, and the centre too.", "Densities of states are of both spins, and are converged to about 5%, except beside narrow peaks and in dips. Those at the Fermi level are averaged over about 0.1 eV, so beside a steep edge they take in its tail.", "The rest of the states lies in shells that aren't named, such as most elements' outer s, or in no orbital, as between the atoms. Most metals' empty p shells aren't projected on, so their neighbours' counts and shares take in part of that weight.", "The empty d shell of Ba is projected on for the shares, and not for the counts.", "The d shell of Ba is wide enough to take in part of the neighbours' states, so its weight at the Fermi level can be too high.", "These states are calculated without spin–orbit coupling, which would split Ba 5p and In 5p."], "structure": {"cell": {"a": 5.762, "c": 25.458}, "sites": [["Ba", "3a", 0, 0, 0], ["Ba", "6c", 0, 0, 0.1385], ["Rh", "3b", 0, 0, 0.5], ["Rh", "18h", 0.1665, 0.8335, 0.4174], ["In", "6c", 0, 0, 0.334]], "relaxed_in": "r²SCAN", "starting_structure": "a calculated one from the Alexandria database"}, "values": {"filled_shells": {"Ba 5p": {"electrons_per_atom": 5.9, "centre_eV": -13.03, "lower_mark_eV": -13.7, "upper_mark_eV": -11.5}, "Rh 4d": {"electrons_per_atom": 8.5, "centre_eV": -1.81, "lower_mark_eV": -3.4, "upper_mark_eV": -0.5}, "In 5s": {"electrons_per_atom": 1.2, "centre_eV": -5.92, "lower_mark_eV": -7.6, "upper_mark_eV": -2.0}, "In 5p": {"electrons_per_atom": 2.1, "centre_eV": -2.97, "lower_mark_eV": -7.3, "upper_mark_eV": -0.9}}, "states_at_the_fermi_level_per_eV_per_atom": 0.36, "mean_states_per_eV_per_atom_in_ranges_from_the_fermi_level": {"−1.5 to 0 eV": 1.58, "−0.3 to 0 eV": 0.74, "0 to 0.3 eV": 0.33, "0 to 1.5 eV": 0.48}, "shares_at_the_fermi_level_percent": {"Rh 4d": 77, "Ba 5d": 10, "In 5p": 6, "In 5s": 1, "the rest": 6}, "states_at_the_fermi_level_per_eV_per_atom_of_its_element": {"Ba 5d": 0.14, "Rh 4d": 0.48, "In 5s": 0.027, "In 5p": 0.13}}, "ground_state": {"method": "r²SCAN", "program": "our DFT code", "energy_above_hull_meV_per_atom": 0, "magnetic_order": "none"}, "notes_on_the_results": {"notes": ["Within 1.5 eV of the Fermi level the density of states, per eV and atom and averaged over about 0.1 eV, is highest (2.64) at −0.65 eV. It stays above half of that from −1.63 to −0.43 eV, which reaches beyond those 1.5 eV. Within 1.5 eV of the Fermi level it is lowest (0.31) at +0.10 eV."]}, "run_times": {"this_property": ["Our DFT code, r²SCAN single point with density of states, 2 runs (12 atoms, 7×7×7 k-mesh, 14×14×14 k-mesh for the density of states): 42 to 43 s each on 16 vCPUs (AMD EPYC).", "Of these, the runs added for the analysis of the shells (methods run: r²SCAN) used 11 vCPU-minutes.", "Of these, the runs added for the analysis of the Fermi level (methods run: r²SCAN) used 11 vCPU-minutes.", "A calculation may also rest on runs that weren't added for it."]}}